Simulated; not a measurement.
{"formula": "Cs2TlAlAs2", "space_group": "Ibam", "property": "orbital make-up of the electronic states", "method": {"name": "r²SCAN+rVV10, with Löwdin's projections of the states", "program": "our DFT code", "known_error": "In our tests on 61 crystals, our DFT code and VASP agreed within 0.05 eV on a centre and 1 point on a share nine times in ten, but another choice of orbitals often changes a share by 10 to 60% of itself, and typically moves a centre by 0.1 eV, or by 0.3 for an early metal's d and 0.7 for a metal's p."}, "notes": ["Our DFT code projects the states on free atoms' orbitals, made orthogonal by Löwdin's method, and our own script averages over energy, so counts and shares are approximate.", "A shell's centre is the mean energy of the middle 80% of its filled states, over all its element's atoms, and its marks are the means around their 10% and 90% points. Its count includes its share of the bonds, so a formally empty shell has one too.", "Energies are from the valence-band top, and states are counted down to −17 eV. A shell may have gaps between its marks, so its centre is a mean and needn't be a level. Weight in a distant band can pull a mark far out, and the centre too.", "The shares of the highest filled and the lowest empty state are means over any states that are degenerate with them. Those within 0.3 eV can differ, since a flatter band nearby can outweigh that state.", "The rest of the states lies in shells that aren't named, such as most elements' outer s, or in no orbital, as between the atoms. Most metals' empty p shells aren't projected on, so their neighbours' counts and shares take in part of that weight.", "The empty d shell of Cs isn't projected on, so the other atoms' shares take in part of that weight.", "These states are calculated without spin–orbit coupling, which would split Cs 5p and Tl 6p.", "The remaining notes are on the crystal's structure and ground state.", "Without spin–orbit coupling, a narrow gap in r²SCAN+rVV10 of a compound of Sb, Te, Hg or Tl can be too wide as well as too narrow."], "values": {"filled_shells": {"Cs 5p": {"electrons_per_atom": 5.9, "centre_eV": -10.06, "lower_mark_eV": -10.7, "upper_mark_eV": -9.6}, "Tl 6s": {"electrons_per_atom": 1.8, "centre_eV": -5.65, "lower_mark_eV": -8.0, "upper_mark_eV": -1.2}, "Tl 6p": {"electrons_per_atom": 1.3, "centre_eV": null, "lower_mark_eV": null, "upper_mark_eV": -1.2}, "Al 3p": {"electrons_per_atom": 1.8, "centre_eV": null, "lower_mark_eV": null, "upper_mark_eV": -1.6}, "As 4s": {"electrons_per_atom": 1.6, "centre_eV": -10.15, "lower_mark_eV": -11.7, "upper_mark_eV": -5.9}, "As 4p": {"electrons_per_atom": 4.1, "centre_eV": -2.09, "lower_mark_eV": -5.0, "upper_mark_eV": -0.6}}, "shares_within_0.3_eV_of_the_valence_band_top_percent": {"As 4p": 74, "Tl 6s": 12, "Al 3p": 2, "Tl 6p": 2, "As 4s": 1, "the rest": 9}, "shares_within_0.3_eV_of_the_conduction_band_bottom_percent": {"Tl 6p": 51, "As 4p": 10, "As 4s": 5, "Al 3p": 5, "the rest": 28}, "shares_of_the_highest_filled_state_percent": {"As 4p": 78, "Tl 6s": 13, "Al 3p": 2, "As 4s": 1, "the rest": 6}, "shares_of_the_lowest_empty_state_percent": {"Tl 6p": 54, "As 4p": 5, "As 4s": 2, "Al 3p": 1, "the rest": 39}}, "structure": {"cell": {"a": 7.452, "b": 16.017, "c": 6.624}, "sites": [["Cs", "8j", 0.2282, 0.1747, 0], ["Tl", "4a", 0, 0, 0.25], ["Al", "4b", 0.5, 0, 0.25], ["As", "8j", 0.1755, 0.4118, 0]], "relaxed_in": "r²SCAN+rVV10", "starting_structure": "a calculated one from the Alexandria database"}, "ground_state": {"method": "r²SCAN+rVV10", "program": "our DFT code", "energy_above_hull_meV_per_atom": 70, "magnetic_order": "none"}, "notes_on_the_results": {"notes": ["Part of Tl 6p lies far down, among the s bands, which pull its lower mark down to −10.8 eV, and can pull its centre too, which comes out at −4.04 eV, so neither is given as a value.", "Part of Al 3p lies far down, among the s bands, which pull its lower mark down to −11.0 eV, and can pull its centre too, which comes out at −5.01 eV, so neither is given as a value.", "The highest energy at which Cs 5p holds most of the states is −9.40 eV, and the next band begins 2.30 eV above that."]}, "run_times": {"this_property": ["Our DFT code, r²SCAN+rVV10 single point with density of states (12 atoms, 5×5×5 k-mesh, 9×9×9 k-mesh for the density of states): 50 s on 16 vCPUs (Intel Xeon)."]}}